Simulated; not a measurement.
{"property": "segregation of a dopant, solute or vacancy to a planar fault", "host": "Ir", "host_structure": "fcc", "fault": "coherent twin boundary on (1 1 1)", "guest": "Sb on a site of Ir", "series": ["Guests on sites of Ir at the coherent twin boundary on (1 1 1) in fcc Ir"], "definition": "A segregation energy is that of the cell with the guest at a site, less that with it at the reference, 8.9 Å from the fault's middle. A negative one means that the fault binds the guest.", "method": "r²SCAN, with plane waves and PAW, in a fixed periodic cell of 192 sites, in which the faults lie 18 Å apart and the guest 9.4 Å from its images. The learned potential PET-MAD, which knows no charge, relaxed 15 starts, with the guest or its neighbours pushed off each site. r²SCAN relaxed every atom, from each ideal site, keeping each start's symmetry. The plane waves faded out smoothly about a cutoff of 570 eV, with Gaussian smearing of 0.2 eV, and energies are taken to zero width. It was relaxed on 4×4×1 k-points, and its energy is on 7×7×2. The DFT code's search for lower electronic states ran on each final structure, on the coarser mesh, and included magnetic ones. PBEsol and RPBE repeated the main sites as single points on r²SCAN's structures, at 330 and 330 eV. The structures were scaled by 0.996 for PBEsol and 1.011 for RPBE, which brings the pure host to that functional's own volume. There is no spin–orbit coupling, and no vibration or temperature. Neighbours are listed out to 3.32 Å, or to 1.22 times the nearest one's distance if that is more.", "known_errors": "No segregation energy has been checked directly. The changes that they imply in an intrinsic fault's energy missed their check against four measured alloys of Cu and Ag, with 5 to 10% of solute: all fell, as measured, but the median error was 75% (8 mJ/m²), and the three of Cu fell too far. Wider or longer cells, or denser k-meshes, moved the energies of ten substitutional solutes in nonmagnetic elemental metals by 0.005 eV (5%) on average, and at most by 0.02. Larger cells weren't tried in compounds. A search with three times the starts and no symmetry changed one of 13 cases drawn at random, none of them an interstitial, by over 0.01 eV. That was Ni in TiN, by 0.06, which can leave its site in several directions. A metal's expansion is an estimate, corrected by the finer mesh's stress and a guessed stiffness, and can differ by 0.05 Å from its relaxed structure's.", "segregation_energy_on_the_site_nearest_the_fault's_middle_eV": {"r2SCAN": -0.078, "PBEsol": -0.081, "RPBE": -0.08}, "agreement": "The methods agree on the sign. They span 0.003, or 4% of their mean size.", "lowest_site_near_the_fault": {"height_ang": -2.23, "segregation_energy_eV": {"r2SCAN": -0.109, "PBEsol": -0.097, "RPBE": -0.094}}, "sites": [{"height_ang": 0.0, "segregation_energy_eV": {"r2SCAN": -0.078, "PBEsol": -0.081, "RPBE": -0.08}, "r2SCAN": {"without_the_guest": {"stacking": "hexagonal", "neighbours_ang": "6 Ir at 2.719, 6 Ir at 2.727", "bader_charge_e": -0.02}, "neighbours_ang": "12 Ir at 2.760", "move_off_the_site_ang": 0.0, "bader_charge_e": 1.02, "segregation_on_the_coarser_mesh_eV": -0.064}}, {"height_ang": -2.23, "segregation_energy_eV": {"r2SCAN": -0.109, "PBEsol": -0.097, "RPBE": -0.094}, "r2SCAN": {"without_the_guest": {"stacking": "cubic", "neighbours_ang": "3 Ir at 2.710, 6 Ir at 2.719, 3 Ir at 2.727", "bader_charge_e": 0.01}, "neighbours_ang": "6 Ir at 2.749, 3 Ir at 2.760, 3 Ir at 2.777", "move_off_the_site_ang": 0.02, "bader_charge_e": 1.05, "segregation_on_the_coarser_mesh_eV": -0.103}}, {"height_ang": -4.44, "segregation_energy_eV": {"r2SCAN": 0.061}, "r2SCAN": {"without_the_guest": {"stacking": "cubic", "neighbours_ang": "3 Ir at 2.710, 9 Ir at 2.720", "bader_charge_e": 0.0}, "neighbours_ang": "6 Ir at 2.749, 6 Ir at 2.761", "move_off_the_site_ang": 0.01, "bader_charge_e": 1.04, "segregation_on_the_coarser_mesh_eV": 0.065}}, {"height_ang": -6.66, "segregation_energy_eV": {"r2SCAN": 0.015}, "r2SCAN": {"without_the_guest": {"stacking": "cubic", "neighbours_ang": "12 Ir at 2.720", "bader_charge_e": 0.0}, "neighbours_ang": "6 Ir at 2.750, 3 Ir at 2.765, 3 Ir at 2.771", "move_off_the_site_ang": 0.0, "bader_charge_e": 1.02, "segregation_on_the_coarser_mesh_eV": 0.028}}, {"height_ang": -8.88, "role": "the reference", "stands_at_eV": 0.0, "r2SCAN": {"without_the_guest": {"stacking": "cubic", "neighbours_ang": "12 Ir at 2.719", "bader_charge_e": 0.0}, "neighbours_ang": "6 Ir at 2.750, 6 Ir at 2.766", "move_off_the_site_ang": 0.0, "bader_charge_e": 1.03}}], "change_in_the_fault's_energy_for_each_percent_of_those_sites_mJ_per_m2": {"about": "It's an estimate for dilute guests spread at random, with no segregation. One part sums the energies on the 5 atomic planes of Ir nearest the fault, and is uncertain by about 1.9, from the reference alone. The other is from the fault's own stress, as each per cent changes the lattice by +0.118%, taken as alike along all axes.", "r2SCAN": -5.4, "its_parts": {"from_the_sites": -4.4, "from_the_lattice": -1.1}}, "relaxation_volume_at_the_reference_from_the_cell's_pressure_r2SCAN_ang3": 5.0, "clean_fault_r2SCAN": {"energy_mJ_per_m2": 203, "expansion_along_the_normal_ang": 0.0, "volume_for_each_site_ang3": 14.22}, "perfect_crystal_r2SCAN": {"space_group": "Fm-3m (225)", "unstrained_cell_to_which_the_indices_refer": {"a_ang": 3.845, "b_ang": 3.845, "c_ang": 3.845, "alpha": 90.0, "beta": 90.0, "gamma": 90.0}, "bulk_modulus_at_fixed_shape_and_sites_GPa": 377}, "structures_r2SCAN": {"about": "The atoms are those nearest the guest, in Å from it, with z along the fault's normal.", "cell_ang": [[8.157, -4.709, 0.0], [0.0, 9.419, 0.0], [0.0, 0.0, 35.528]], "at_a_height_of_0.0_ang": ["Sb 0.000 0.000 0.000", "Ir 1.372 2.393 0.000", "Ir 2.758 -0.008 0.000", "Ir -1.386 -2.385 0.000", "Ir 1.386 -2.385 0.000", "Ir -2.758 -0.008 0.000", "Ir -1.372 2.393 0.000", "Ir -1.378 0.795 -2.258", "Ir -1.378 0.795 2.258", "Ir 0.000 -1.591 -2.258", "Ir 0.000 -1.591 2.258", "Ir 1.378 0.795 -2.258", "Ir 1.378 0.795 2.258", "Ir -2.717 -1.569 -2.236", "Ir -2.717 -1.569 2.236", "Ir 2.717 -1.569 -2.236", "Ir 2.717 -1.569 2.236", "Ir 0.000 3.138 -2.236", "Ir 0.000 3.138 2.236", "Ir 4.071 2.351 0.000", "Ir 0.000 -4.701 0.000", "Ir -4.071 2.351 0.000", "Ir -1.360 -0.785 -4.449", "Ir -1.360 -0.785 4.449", "Ir 0.000 1.570 -4.449", "Ir 0.000 1.570 4.449", "Ir 1.360 -0.785 -4.449", "Ir 1.360 -0.785 4.449", "Ir -2.722 3.141 -2.242", "Ir -2.722 3.141 2.242"], "at_the_reference": ["Sb 0.000 0.000 0.000", "Ir 1.375 2.382 0.000", "Ir 2.750 0.000 0.000", "Ir -1.375 -2.382 0.000", "Ir 1.375 -2.382 0.000", "Ir -2.750 0.000 0.000", "Ir -1.375 2.382 0.000", "Ir 1.380 0.797 -2.261", "Ir -1.380 -0.797 2.261", "Ir 1.380 -0.797 2.261", "Ir 0.000 -1.593 -2.261", "Ir 0.000 1.593 2.261", "Ir -1.380 0.797 -2.261", "Ir 2.717 1.569 2.225", "Ir -2.717 -1.569 -2.225", "Ir 0.000 -3.137 2.225", "Ir 2.717 -1.569 -2.225", "Ir -2.717 1.569 2.225", "Ir 0.000 3.137 -2.225", "Ir 4.078 2.355 0.000", "Ir 0.000 4.709 0.000", "Ir 4.078 -2.355 0.000", "Ir 2.723 -3.142 2.228", "Ir 1.359 -3.929 -2.228", "Ir -1.359 3.929 2.228", "Ir -2.723 3.142 -2.228", "Ir 1.360 0.785 4.458", "Ir -1.360 -0.785 -4.458", "Ir 0.000 -1.571 4.458", "Ir 1.360 -0.785 -4.458"]}, "run_times": ["r²SCAN relaxation of the perfect crystal, in the DFT code (1 atoms): 14 s on 8 vCPUs (AMD EPYC).", "r²SCAN relaxation of a fault, with single points of it and of the perfect crystal, in the DFT code, in which at least one calculation stopped for want of memory (16 atoms): 831 s on 16 vCPUs (AMD EPYC).", "a search of a guest's sites and forms on the learned potential PET-MAD (192 atoms): 71 s on 16 vCPUs (AMD EPYC).", "r²SCAN runs of the wide cell without a guest, in the DFT code (192 atoms): 161 s on 16 vCPUs (AMD EPYC).", "r²SCAN runs of the wide cell without a guest, in the DFT code (192 atoms): 569 s on 32 vCPUs (AMD EPYC).", "r²SCAN relaxation and single point of a guest at one site, in the DFT code, 5 runs (192 atoms): 2,293 to 2,941 s each on 32 vCPUs (AMD EPYC).", "PBEsol search for the perfect crystal's volume, in the DFT code (1 atoms): 5 s on 8 vCPUs (AMD EPYC).", "PBEsol single points on r²SCAN's structures, in the DFT code, 3 runs (192 atoms): 878 to 1,895 s each on 16 vCPUs (AMD EPYC, Intel Xeon).", "RPBE search for the perfect crystal's volume, in the DFT code (1 atoms): 4 s on 8 vCPUs (AMD EPYC).", "RPBE single points on r²SCAN's structures, in the DFT code, 3 runs (192 atoms): 673 to 1,647 s each on 16 vCPUs (AMD EPYC)."]}